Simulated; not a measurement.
{"formula": "CsH2F3", "space_group": "P2_12_12_1", "property": "dielectric response", "method": {"name": "r²SCAN perturbation theory, at 0 K", "program": "dft", "known_error": "In our tests against measurements, in r²SCAN, electronic permittivities of main-group and closed-shell compounds were typically 4% too high (65 crystals), and static ones under 20 were 4% off (85, mostly measured at room temperature), but no tested crystal was molecular or hydrogen-bonded."}, "notes": ["Any group that turns in the real crystal, and would add to the static permittivity, is held here in one orientation.", "The indices and the reflectance, at normal incidence, hold well below the gap and above the vibrations, and the polarisability is by Clausius and Mossotti's relation. A single permittivity is a mean over directions, and the single index and the reflectance follow from the mean electronic permittivity. The principal indices are listed lowest first, and the birefringence is their spread.", "Tensors have x along a and y in the plane of a and b, and a Born tensor is that of the atom at its site's listed position, with a row for each direction of the field. An element's sites are numbered in the structure's order.", "The listed frequencies are harmonic, at Γ and transverse, with each degenerate set given once. Stability away from Γ wasn't calculated.", "The static permittivity is for a cell that keeps its shape, so it leaves out any part from a piezoelectric strain.", "The remaining notes are on the crystal's structure and ground state.", "The gap of a halide in r²SCAN is typically 25 to 35% too narrow, by our tests."], "caution": "Some of these results are doubtful; see the notes after them.", "structure": {"cell": {"a": 7.399, "b": 9.014, "c": 11.399}, "sites": [["Cs", "4a", 0.0182, 0.1446, 0.3898], ["Cs", "4a", 0.0228, 0.2159, 0.8407], ["H", "4a", 0.0229, 0.235, 0.1158], ["H", "4a", 0.038, 0.4105, 0.5589], ["H", "4a", 0.2034, 0.4795, 0.3811], ["H", "4a", 0.2122, 0.0036, 0.1281], ["F", "4a", 0.0643, 0.8725, 0.8896], ["F", "4a", 0.077, 0.8086, 0.4005], ["F", "4a", 0.1587, 0.1446, 0.1373], ["F", "4a", 0.1724, 0.4624, 0.4972], ["F", "4a", 0.236, 0.0993, 0.6257], ["F", "4a", 0.236, 0.4888, 0.2963]], "relaxed_in": "r²SCAN", "starting_structure": "a calculated one from the Materials Project"}, "values": {"static_permittivity": 5.7, "electronic_permittivity": 1.93, "ionic_permittivity": 3.78, "refractive_index": 1.39, "principal_refractive_indices": [1.388, 1.389, 1.39], "birefringence": 0.002, "reflectance_below_the_gap": 0.026, "electronic_polarisability_Å3_per_formula_unit": 5.36, "static_permittivity_tensor": [[5.35, 0, 0], [0, 5.89, 0], [0, 0, 5.88]], "electronic_permittivity_tensor": [[1.93, 0, 0], [0, 1.93, 0], [0, 0, 1.93]], "born_charges_e": [{"site": "Cs1", "mean": 1.29, "tensor": [[1.33, 0.02, -0.01], [-0.03, 1.26, 0.04], [0.01, 0.05, 1.27]]}, {"site": "Cs2", "mean": 1.29, "tensor": [[1.36, -0.02, -0.03], [-0.03, 1.21, -0.03], [-0.01, -0.03, 1.3]]}, {"site": "H1", "mean": 0.87, "tensor": [[1.17, -0.71, 0.21], [-0.75, 0.97, -0.2], [0.21, -0.18, 0.48]]}, {"site": "H2", "mean": 0.87, "tensor": [[1.16, 0.37, -0.62], [0.34, 0.59, -0.22], [-0.68, -0.26, 0.85]]}, {"site": "H3", "mean": 0.85, "tensor": [[0.43, 0.04, -0.36], [0.06, 0.43, -0.22], [-0.28, -0.16, 1.7]]}, {"site": "H4", "mean": 0.86, "tensor": [[0.53, -0.48, -0.03], [-0.45, 1.68, 0.09], [-0.03, 0.09, 0.38]]}, {"site": "F1", "mean": -0.95, "tensor": [[-1.08, 0.19, 0.34], [0.17, -0.8, -0.14], [0.35, -0.14, -0.97]]}, {"site": "F2", "mean": -0.94, "tensor": [[-1.09, -0.38, -0.05], [-0.38, -1.03, -0.07], [-0.05, -0.07, -0.7]]}, {"site": "F3", "mean": -1.17, "tensor": [[-1.22, 0.47, -0.05], [0.47, -1.48, 0.04], [-0.06, 0.04, -0.81]]}, {"site": "F4", "mean": -1.15, "tensor": [[-1.15, -0.14, 0.39], [-0.14, -0.82, 0.17], [0.38, 0.18, -1.49]]}, {"site": "F5", "mean": -0.92, "tensor": [[-0.75, 0.22, 0], [0.23, -1.3, 0.01], [-0.01, 0.03, -0.7]]}, {"site": "F6", "mean": -0.9, "tensor": [[-0.69, -0.01, 0.18], [-0.03, -0.7, 0.11], [0.16, 0.08, -1.31]]}], "infrared_active_frequencies_cm-1": [25, 26, 28, 29, 34, 39, 40, 40, 44, 45, 47, 51, 51, 51, 62, 65, 67, 68, 70, 71, 72, 73, 74, 76, 79, 79, 80, 85, 87, 88, 91, 92, 95, 97, 98, 99, 102, 106, 106, 107, 110, 110, 110, 115, 116, 117, 120, 120, 122, 125, 126, 130, 132, 134, 137, 139, 149, 368, 368, 368, 379, 379, 382, 485, 486, 496, 505, 507, 508, 999, 1000, 1002, 1032, 1037, 1039, 1045, 1046, 1047, 1063, 1064, 1066, 1083, 1087, 1087, 1114, 1117, 1122, 1130, 1133, 1138, 1181, 1184, 1184, 2212, 2220, 2262, 2281, 2287, 2288, 2683, 2684, 2691, 2695, 2717, 2723], "permittivity_that_each_adds": [0.0, 0.03, 0.16, 0.0, 0.0, 0.0, 0.01, 0.0, 0.0, 0.01, 0.0, 0.02, 0.0, 0.0, 0.0, 0.19, 0.01, 0.12, 0.21, 0.13, 0.03, 0.06, 0.12, 0.07, 0.04, 0.06, 0.22, 0.09, 0.02, 0.09, 0.02, 0.17, 0.01, 0.0, 0.03, 0.06, 0.01, 0.47, 0.17, 0.02, 0.06, 0.13, 0.11, 0.0, 0.0, 0.0, 0.01, 0.05, 0.03, 0.0, 0.0, 0.0, 0.11, 0.01, 0.01, 0.01, 0.0, 0.0, 0.0, 0.0, 0.0, 0.01, 0.0, 0.08, 0.01, 0.08, 0.0, 0.06, 0.01, 0.01, 0.0, 0.01, 0.02, 0.0, 0.01, 0.0, 0.0, 0.0, 0.0, 0.0, 0.01, 0.0, 0.0, 0.0, 0.0, 0.0, 0.0, 0.0, 0.0, 0.0, 0.0, 0.01, 0.0, 0.02, 0.05, 0.07, 0.0, 0.05, 0.0, 0.01, 0.0, 0.0, 0.0, 0.0, 0.0], "other_optical_frequencies_cm-1": [21, 27, 31, 37, 38, 48, 65, 67, 71, 77, 89, 91, 93, 97, 109, 111, 115, 121, 134, 147, 368, 378, 472, 498, 1001, 1031, 1046, 1064, 1082, 1117, 1129, 1183, 2191, 2254, 2670, 2683], "highest_polar_longitudinal_frequency_cm-1": 2725}, "ground_state": {"method": "r²SCAN", "program": "dft", "energy_above_hull_meV_per_atom": 0, "magnetic_order": "none"}, "notes_on_the_results": {"notes": ["Of the 3.78 that the ions add to the mean permittivity, 0.47 comes from the vibration at 106 cm⁻¹ (kinetic energy 73% F and 25% Cs). The lowest vibration that adds 0.1 or more is at 28 cm⁻¹ (70% Cs and 29% F), and adds 0.16. The polar vibrations' mean frequency, weighted by what each adds and taken over inverse squares, is 77 cm⁻¹. That leaves out those under 28 cm⁻¹, which together add only 0.03.", "The lowest optical vibration's kinetic energy is 66% Cs and 34% F, and the highest one's 95% H.", "The lowest vibration at Γ, at 21 cm⁻¹, is too near zero to tell whether the crystal would distort.", "A proton lies in a short hydrogen bond, which harmonic vibrations describe poorly."]}, "run_times": {"this_property": ["r²SCAN DFPT Γ-point phonons, permittivity and Born charges with their ground state (48 atoms, 18 k-points): 54 min on 16 vCPUs (Intel Xeon)."]}}